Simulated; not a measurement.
{"formula": "V2Pt9Al", "space_group": "P4/mmm", "property": "magnetocrystalline anisotropy and orbital moments", "method": {"name": "r²SCAN with spin–orbit coupling, in the projected form, by second variation, summed by tetrahedra", "program": "dft", "known_error": "On 20 ferromagnetic metals in our tests, given their measured structures and orders, it had the measured easy direction for 16 and the anisotropy constant within a factor of two for 10, but another order can reverse its sign. r²SCAN has no unique form for spins that can tilt. On 60 random magnets with small cells, in the DFT code but with smearing, older PAW data and coarser k-meshes, the spin–orbit part in its multicollinear form, which we trust less, differed from the projected form's by a median of 21%, and had the other sign for 6. In the projected form, second variation came within 10% of self-consistent runs for 56 of the 58 of those that had both."}, "notes": ["With so heavy an element, second variation can be a third off a self-consistent result.", "The anisotropy is for 0 K, and includes the dipolar energy. We haven't tested the orbital moments against measurements.", "An element's sites are numbered as they come in the structure.", "The remaining notes are on the crystal's structure and ground state.", "r²SCAN can give a metal moments that are too large, or that the real one lacks, and can choose the wrong order."], "values": {"anisotropy_constant_MJ_per_m3": 2.2, "anisotropy_energy_meV_per_magnetic_atom": 1.2, "easy_axis": "c", "direction_is_clear_of_the_k_point_error": true, "orbital_moments_μB": {"spins along c": {"V": 0.034, "Pt1": 0.016, "Pt3": 0.05, "Pt4": 0.018}, "spins along a": {"V": 0.034, "Pt1": 0.019, "Pt3": 0.039, "Pt4": 0.016}}}, "structure": {"cell": {"a": 3.886, "c": 11.737}, "sites": [["V", "2g", 0, 0, 0.3303], ["Pt", "1c", 0.5, 0.5, 0], ["Pt", "2e", 0, 0.5, 0.5], ["Pt", "2h", 0.5, 0.5, 0.3337], ["Pt", "4i", 0, 0.5, 0.1683], ["Al", "1a", 0, 0, 0]], "relaxed_in": "r²SCAN", "starting_structure": "a calculated one from the Alexandria database"}, "ground_state": {"method": "r²SCAN", "program": "dft", "energy_above_hull_meV_per_atom": 3, "magnetic_order": "antiferromagnetic"}, "notes_on_the_results": {"notes": ["In the calculated order, spins are parallel out to 3.89 Å, and opposed in all of the V–V pairs at 3.98 Å and in none at 5.50 Å. The real crystal's pattern can be another.", "Spin–orbit coupling is added to the collinear state by second variation. In r²SCAN the spin moments within atomic spheres are V ±1.43, Pt1 ±0.04, Pt3 ±0.05, Pt4 ±0.03 μB.", "The easy axis is c. Spins at right angles to it, along a, cost 1.22 meV per magnetic atom more, so K = 2.20 MJ/m³, to within about 0.02 from the k-points and how they are summed.", "In meV per magnetic atom, the energy along a less that along c is made of +1.25 from spin–orbit coupling in second variation with smearing, −0.02 from removing the smearing and −0.01 from the dipolar fields between the atoms (without a sample's shape). Half the change in each element's spin–orbit energy is V −0.04, Pt +1.23, Al +0.00. That splits what two elements cause together equally between them, and would add up to the first part if second order were exact.", "Orbital moments are means over a site's atoms, projected on orthogonalised (Löwdin) atomic orbitals, in second variation, and positive where parallel to the atom's spin.", "The dipolar part is summed over the spin density of the run without spin–orbit coupling. It leaves out each atom's field on itself, taking an atom to be all the points that lie nearest to it.", "In its projected form, r²SCAN sees the spin density only along the direction that is being tested, so a tilt of the spins away from that direction has no exchange field.", "The finest k-mesh has 800 points. The directions' energies are summed on it by tetrahedra, which have no smearing but converge more slowly with the k-mesh. The density, the spin and orbital moments and the elements' shares have a Gaussian smearing of 0.1 eV. The PAW data and the cutoff, of 627 eV, are the defaults of the DFT code."]}, "run_times": {"this_property": ["r²SCAN single point (24 atoms, 100 k-points, spin-polarised): 93 s on 8 vCPUs (Intel Xeon).", "NumPy and SciPy, dipolar sum over the spin density: 33 s on 8 vCPUs (Intel Xeon).", "r²SCAN single point with force-theorem magnetic anisotropy, continued from the converged state, 2 runs (24 atoms, 100 k-points, spin-polarised): 4.6 min and 15 min (800-point k-mesh for the non-self-consistent bands) on 8 vCPUs (Intel Xeon).", "Together these used 2.9 vCPU-hours."]}}